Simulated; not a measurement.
{"formula": "K2MnO4", "space_group": "Pnma", "property": "phonon spectrum", "method": {"name": "harmonic phonons by finite displacements in r²SCAN+U", "program": "The DFT code for the forces and phonopy 4.13 for the interpolation, with our own scripts for the force constants and sums", "known_error": "In our tests of r²SCAN on magnetic insulators, mostly with a U, the highest optical frequency at Γ, without any longitudinal shift, was typically 1% from the measured one and at worst 35% (17 crystals), and the entropy, which lacks the spins' part, up to 22% too low (4)."}, "notes": ["The force constants are from frozen waves at 8 distinct wavevectors, on a superlattice that is at least 11 Å across. The softest waves were calculated again with more k-points.", "The sums over the modes are given whether or not the crystal survives to each temperature, and leave out anharmonicity, thermal expansion and the spins' part.", "An instability between the calculated wavevectors could be missed, as could a weak one to a uniform strain.", "The Debye temperature is that of a Debye spectrum with the same mean frequency, and can lie far from the usual one, which rests on the sound waves.", "The dispersion's lines are in the reciprocal axes of the conventional cell, and run from Γ up to the wave that doubles the primitive cell. A point with * is interpolated, which is least sure for the lowest branches, and can make a real mode imaginary. Without the LO–TO splitting, its longitudinal modes may be too low at ζ = 0, and any interpolated point is less sure.", "Wavevectors q are in the reciprocal axes of the conventional cell.", "The remaining notes are on the crystal's structure and ground state.", "In our tests on oxides, the gap in r²SCAN with a U missed measured ones by 0.5 eV on average, and was about as often too wide as too narrow.", "r²SCAN+U can choose the wrong magnetic order, or give one to a crystal that really has none."], "caution": "Some of these results are doubtful; see the notes after them.", "values": {"has_imaginary_modes": false, "highest_frequency_cm-1": 951, "optical_frequencies_at_gamma_cm-1": [37, 40, 52, 57, 59, 63, 64, 68, 70, 84, 86, 88, 89, 89, 95, 96, 97, 98, 106, 107, 112, 113, 115, 118, 118, 120, 122, 122, 124, 124, 134, 135, 139, 139, 140, 142, 143, 144, 157, 158, 159, 166, 174, 179, 181, 259, 264, 278, 292, 340, 342, 351, 352, 352, 354, 355, 359, 361, 365, 370, 372, 408, 409, 410, 415, 838, 850, 853, 855, 856, 862, 862, 869, 876, 877, 881, 886, 927, 932, 944, 950], "frequencies_at_zone_boundary_cm-1": {"q = (0, 0, 1/2)": [23, 23, 36, 36, 62, 62, 64, 64, 65, 65, 67, 67, 76, 76, 80, 80, 92, 92, 98, 98, 104, 104, 106, 106, 116, 116, 117, 117, 117, 117, 122, 122, 126, 126, 137, 137, 141, 141, 145, 145, 155, 155, 161, 161, 174, 174, 179, 179, 261, 261, 286, 286, 341, 341, 352, 352, 354, 354, 356, 356, 366, 366, 369, 369, 407, 407, 413, 413, 843, 843, 855, 855, 855, 855, 862, 862, 873, 873, 890, 890, 936, 936, 945, 945], "q = (1/2, 0, 0)": [42, 42, 48, 48, 53, 53, 62, 62, 74, 74, 81, 81, 84, 84, 86, 86, 94, 94, 98, 98, 103, 103, 105, 105, 115, 115, 116, 116, 119, 119, 122, 122, 132, 132, 135, 135, 138, 138, 142, 142, 149, 149, 156, 156, 174, 174, 186, 186, 264, 264, 283, 283, 344, 344, 350, 350, 354, 354, 359, 359, 364, 364, 365, 365, 407, 407, 411, 411, 845, 845, 851, 851, 857, 857, 861, 861, 874, 874, 893, 893, 936, 936, 951, 951], "q = (0, 1/2, 1/2)": [43, 43, 59, 59, 63, 63, 72, 72, 72, 72, 75, 75, 89, 89, 92, 92, 97, 97, 102, 102, 104, 104, 107, 107, 113, 113, 113, 113, 123, 123, 124, 124, 127, 127, 137, 137, 143, 143, 149, 149, 154, 154, 157, 157, 172, 172, 183, 183, 286, 286, 289, 289, 346, 346, 351, 351, 356, 356, 359, 359, 363, 363, 366, 366, 403, 403, 408, 408, 848, 848, 852, 852, 867, 867, 874, 874, 888, 888, 907, 907, 921, 921, 939, 939], "q = (0, 1/2, 0)": [45, 45, 51, 51, 68, 68, 72, 72, 77, 77, 83, 83, 89, 89, 90, 90, 94, 94, 99, 99, 104, 104, 108, 108, 110, 110, 118, 118, 118, 118, 120, 120, 131, 131, 133, 133, 147, 147, 149, 149, 155, 155, 158, 158, 171, 171, 180, 180, 285, 285, 289, 289, 349, 349, 350, 350, 356, 356, 358, 358, 358, 358, 368, 368, 404, 404, 407, 407, 846, 846, 854, 854, 872, 872, 874, 874, 884, 884, 902, 902, 930, 930, 933, 933], "q = (1/2, 0, 1/2)": [52, 52, 53, 53, 61, 61, 61, 61, 64, 64, 72, 72, 85, 85, 90, 90, 91, 91, 103, 103, 104, 104, 108, 108, 109, 109, 119, 119, 119, 119, 120, 120, 135, 135, 136, 136, 137, 137, 141, 141, 150, 150, 158, 158, 176, 176, 179, 179, 266, 266, 282, 282, 344, 344, 350, 350, 353, 353, 362, 362, 362, 362, 365, 365, 408, 408, 411, 411, 847, 847, 848, 848, 857, 857, 861, 861, 881, 881, 886, 886, 940, 940, 949, 949], "q = (1/2, 1/2, 1/2)": [62, 62, 62, 62, 71, 71, 71, 71, 83, 83, 83, 83, 88, 88, 88, 88, 101, 101, 101, 101, 106, 106, 106, 106, 115, 115, 115, 115, 122, 122, 122, 122, 133, 133, 133, 133, 142, 142, 142, 142, 156, 156, 156, 156, 176, 176, 176, 176, 289, 289, 289, 289, 349, 349, 349, 349, 357, 357, 357, 357, 361, 361, 361, 361, 403, 403, 403, 403, 850, 850, 850, 850, 866, 866, 866, 866, 901, 901, 901, 901, 932, 932, 932, 932], "q = (1/2, 1/2, 0)": [67, 67, 67, 67, 72, 72, 72, 72, 84, 84, 84, 84, 91, 91, 91, 91, 97, 97, 97, 97, 106, 106, 106, 106, 112, 112, 112, 112, 122, 122, 122, 122, 130, 130, 130, 130, 141, 141, 141, 141, 159, 159, 159, 159, 176, 176, 176, 176, 288, 288, 288, 288, 349, 349, 349, 349, 358, 358, 358, 358, 360, 360, 360, 360, 403, 403, 403, 403, 850, 850, 850, 850, 866, 866, 866, 866, 904, 904, 904, 904, 930, 930, 930, 930]}, "dispersion_cm-1": {"(ζ, 0, 0)": {"ζ = 0": [0, 0, 0, 37, 40, 52, 57, 59, 63, 64, 68, 70, 84, 86, 88, 89, 89, 95, 96, 97, 98, 106, 107, 112, 113, 115, 117, 118, 120, 122, 122, 124, 124, 134, 135, 139, 139, 140, 142, 143, 144, 157, 158, 159, 166, 174, 179, 181, 259, 264, 278, 292, 340, 342, 351, 352, 352, 354, 355, 359, 361, 365, 370, 372, 408, 409, 410, 415, 838, 850, 853, 855, 856, 862, 862, 869, 876, 877, 881, 886, 927, 932, 944, 950], "ζ = 1/4*": [25, 27, 40, 48, 51, 52, 59, 61, 64, 66, 72, 79, 80, 84, 85, 91, 91, 94, 95, 98, 100, 106, 110, 112, 113, 114, 118, 119, 119, 120, 121, 123, 125, 133, 133, 138, 139, 140, 141, 142, 145, 155, 157, 159, 168, 178, 180, 184, 260, 265, 278, 289, 342, 343, 351, 351, 352, 354, 358, 359, 361, 365, 367, 370, 406, 409, 410, 413, 840, 849, 850, 856, 857, 861, 861, 863, 872, 874, 884, 897, 929, 935, 948, 951], "ζ = 1/2": [42, 42, 48, 48, 53, 53, 62, 62, 74, 74, 81, 81, 84, 84, 86, 86, 94, 94, 98, 98, 103, 103, 105, 105, 115, 115, 116, 116, 119, 119, 122, 122, 132, 132, 135, 135, 138, 138, 142, 142, 149, 149, 156, 156, 174, 174, 186, 186, 264, 264, 283, 283, 344, 344, 350, 350, 354, 354, 359, 359, 364, 364, 365, 365, 407, 407, 411, 411, 845, 845, 851, 851, 857, 857, 861, 861, 874, 874, 893, 893, 936, 936, 951, 951]}, "(0, ζ, 0)": {"ζ = 0": [0, 0, 0, 37, 40, 52, 57, 59, 63, 64, 68, 70, 84, 86, 88, 89, 89, 95, 96, 97, 98, 106, 107, 112, 113, 115, 117, 118, 120, 122, 122, 124, 124, 134, 135, 139, 139, 140, 142, 143, 144, 157, 158, 159, 166, 174, 179, 181, 259, 264, 278, 292, 340, 342, 351, 352, 352, 354, 355, 359, 361, 365, 370, 372, 408, 409, 410, 415, 838, 850, 853, 855, 856, 862, 862, 869, 876, 877, 881, 886, 927, 932, 944, 950], "ζ = 1/4*": [24, 33, 38, 53, 58, 59, 63, 70, 70, 76, 81, 82, 82, 86, 89, 90, 94, 94, 98, 100, 101, 102, 104, 109, 109, 115, 116, 116, 117, 120, 121, 122, 127, 133, 136, 139, 142, 146, 146, 146, 147, 156, 158, 159, 166, 174, 179, 180, 271, 273, 283, 294, 345, 346, 350, 351, 353, 354, 355, 360, 360, 362, 368, 372, 406, 406, 408, 412, 839, 851, 852, 853, 867, 871, 872, 873, 875, 878, 888, 895, 923, 931, 939, 947], "ζ = 1/2": [45, 45, 51, 51, 68, 68, 72, 72, 77, 77, 83, 83, 89, 89, 90, 90, 94, 94, 99, 99, 104, 104, 108, 108, 110, 110, 118, 118, 118, 118, 120, 120, 131, 131, 133, 133, 147, 147, 149, 149, 155, 155, 158, 158, 171, 171, 180, 180, 285, 285, 289, 289, 349, 349, 350, 350, 356, 356, 358, 358, 358, 358, 368, 368, 404, 404, 407, 407, 846, 846, 854, 854, 872, 872, 874, 874, 884, 884, 902, 902, 930, 930, 933, 933]}, "(0, 0, ζ)": {"ζ = 0": [0, 0, 0, 37, 40, 52, 57, 59, 63, 64, 68, 70, 84, 86, 88, 89, 89, 95, 96, 97, 98, 106, 107, 112, 113, 115, 117, 118, 120, 122, 122, 124, 124, 134, 135, 139, 139, 140, 142, 143, 144, 157, 158, 159, 166, 174, 179, 181, 259, 264, 278, 292, 340, 342, 351, 352, 352, 354, 355, 359, 361, 365, 370, 372, 408, 409, 410, 415, 838, 850, 853, 855, 856, 862, 862, 869, 876, 877, 881, 886, 927, 932, 944, 950], "ζ = 1/4*": [12, 20, 32, 34, 42, 57, 59, 62, 64, 67, 67, 68, 80, 80, 84, 88, 92, 94, 98, 98, 102, 104, 107, 107, 114, 116, 116, 118, 119, 122, 122, 123, 123, 130, 135, 139, 140, 142, 142, 143, 150, 156, 160, 161, 168, 175, 179, 180, 259, 263, 280, 290, 341, 342, 352, 352, 353, 354, 355, 357, 363, 366, 370, 371, 408, 408, 411, 414, 839, 848, 853, 855, 856, 862, 862, 863, 870, 876, 887, 889, 929, 937, 942, 950], "ζ = 1/2": [23, 23, 36, 36, 62, 62, 64, 64, 65, 65, 67, 67, 76, 76, 80, 80, 92, 92, 98, 98, 104, 104, 106, 106, 116, 116, 117, 117, 117, 117, 122, 122, 126, 126, 137, 137, 141, 141, 145, 145, 155, 155, 161, 161, 174, 174, 179, 179, 261, 261, 286, 286, 341, 341, 352, 352, 354, 354, 356, 356, 366, 366, 369, 369, 407, 407, 413, 413, 843, 843, 855, 855, 855, 855, 862, 862, 873, 873, 890, 890, 936, 936, 945, 945]}}, "density_of_states": {"bin_width_cm-1": 50, "percent_of_modes": [2, 20, 25, 9, 0, 5, 3, 11, 5, 0, 0, 0, 0, 0, 0, 0, 3, 11, 5, 0]}, "mean_frequency_cm-1": 315, "mean_frequency_by_element_cm-1": {"K": 121, "Mn": 397, "O": 392}, "debye_temperature_of_the_mean_frequency_K": 604, "widest_gap_cm-1": 423, "branch_groups": [{"branches": 48, "range_cm-1": [0, 186], "kinetic_energy_percent": {"K": 50, "O": 39, "Mn": 12}}, {"branches": 4, "range_cm-1": [259, 294], "kinetic_energy_percent": {"O": 98}}, {"branches": 12, "range_cm-1": [340, 373], "kinetic_energy_percent": {"O": 82, "Mn": 17}}, {"branches": 4, "range_cm-1": [402, 415], "kinetic_energy_percent": {"O": 79, "Mn": 20}}, {"branches": 12, "range_cm-1": [838, 910], "kinetic_energy_percent": {"O": 81, "Mn": 19}}, {"branches": 4, "range_cm-1": [921, 951], "kinetic_energy_percent": {"O": 68, "Mn": 32}}], "zero_point_energy_meV_per_atom": 58.6, "vibrational_free_energy_meV_per_atom": {"50 K": 58, "100 K": 54, "200 K": 38, "298 K": 13, "600 K": -101, "1000 K": -308}, "vibrational_entropy_J_per_K_mol_atoms": {"50 K": 3.6, "100 K": 10.4, "200 K": 20.8, "298 K": 28.3, "600 K": 43.4, "1000 K": 55.5}, "isochoric_heat_capacity_J_per_K_mol_atoms": {"50 K": 6.9, "100 K": 12.5, "200 K": 17.4, "298 K": 19.8, "600 K": 23.1, "1000 K": 24.2}, "isochoric_specific_heat_at_298_K_J_per_g_K": 0.704, "mean_on_site_force_constant_N_per_m": {"K": 37, "Mn": 886, "O": 236}, "rms_displacement_along_one_axis_at_298_K_Å": {"K": 0.145, "Mn": 0.11, "O": 0.168}, "rms_displacement_along_one_axis_at_0_K_Å": {"K": 0.064, "Mn": 0.045, "O": 0.077}, "rms_displacement_by_axis_at_298_K_Å": {"K": {"a": 0.128, "b": 0.153, "c": 0.153}, "Mn": {"a": 0.104, "b": 0.116, "c": 0.111}, "O": {"a": 0.157, "b": 0.177, "c": 0.171}}}, "structure": {"cell": {"a": 7.628, "b": 5.812, "c": 10.321}, "sites": [["K", "4c", 0.0145, 0.25, 0.1965], ["K", "4c", 0.3377, 0.25, 0.9133], ["Mn", "4c", 0.2708, 0.25, 0.5785], ["O", "4c", 0.2038, 0.25, 0.427], ["O", "4c", 0.4848, 0.25, 0.5818], ["O", "8d", 0.1919, 0.0218, 0.6513]], "relaxed_in": "r²SCAN+U (U = 1.7 eV on Mn)", "starting_structure": "a calculated one from the Materials Project"}, "ground_state": {"method": "r²SCAN+U", "program": "dft", "energy_above_hull_meV_per_atom": 0, "magnetic_order": "ferromagnetic", "kind_of_order_is_decided_in_this_method": false}, "notes_on_the_results": {"notes": ["With so small a gap the electrons are smeared by 0.15 eV, as a metal's are, which can put some of them across it.", "The band gap in r²SCAN+U is too small for Born charges, so the LO–TO splitting is left out near Γ, and the top of each band of modes may be too low. So may the highest frequency, and any gap between the bands may be too wide or not be real.", "The zone's boundary is listed only where a wave doubles the cell. The softest mode there has 42% of its kinetic energy on O, 32% on K and 26% on Mn, and moves the atoms mostly along b. O moves furthest.", "The forces are those of its calculated ferromagnetic order at 0 K.", "The remaining notes are on the crystal's structure and ground state.", "The magnetic order is undecided, since the lowest states are too close to rank with confidence.", "The gap depends on the order: in r²SCAN+U and on the same k-points, another state, with opposed spins and no net moment, has a gap that is 0.20 eV wider."]}, "run_times": {"this_property": ["r²SCAN+U single point, 148 runs (spin-polarised): from 33 s (28 atoms, 96 k-points) to 9.4 min (56 atoms, 128 k-points) on 16 vCPUs (AMD EPYC), summing to 9.8 h.", "phonopy, phonon spectrum and thermal properties from given force constants (28 atoms): 2 s on 4 vCPUs (AMD EPYC).", "phonopy, phonon density of states from given force constants (28 atoms): 2 s on 4 vCPUs (AMD EPYC).", "phonopy, phonon dispersion from given force constants (28 atoms): 2 s on 4 vCPUs (AMD EPYC).", "Together these used 157 vCPU-hours."]}}